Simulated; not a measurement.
{"formula": "Y2Pd4AlGe3", "space_group": "P-4m2", "property": "electric field gradients and quadrupole couplings", "method": {"name": "r²SCAN", "program": "our DFT code", "known_error": "In our tests on 74 crystals, 83 quadrupole couplings of various elements lay typically 10% from the measured ones, and within 25% four times in five, though small ones can be far off."}, "notes": ["The gradients are for atoms at rest. Vzz is the tensor's principal value of largest size. A coupling is the size of eQVzz/h, for the isotope's tabulated quadrupole moment Q (Stone, IAEA, INDC(NDS)-0833, 2021). A site's number counts its element's sites in the structure's order."], "caution": "Some of these results are doubtful; see the notes after them.", "values": {"sites": {"Y": {"Vzz_1e21_V_per_m2": -2.74, "asymmetry": 0.97}, "Pd1": {"Vzz_1e21_V_per_m2": 1.27, "asymmetry": 0.0, "isotope": "105Pd", "quadrupole_coupling_size_MHz": 20.2, "highest_NQR_line_MHz": 6.06}, "Pd2": {"Vzz_1e21_V_per_m2": 1.22, "asymmetry": 0.0, "isotope": "105Pd", "quadrupole_coupling_size_MHz": 19.5, "highest_NQR_line_MHz": 5.86}, "Pd3": {"Vzz_1e21_V_per_m2": -2.63, "asymmetry": 0.66, "isotope": "105Pd", "quadrupole_coupling_size_MHz": 41.9, "highest_NQR_line_MHz": 11.7}, "Al": {"Vzz_1e21_V_per_m2": -1.72, "asymmetry": 0.0, "Vzz_axis": "along c", "isotope": "27Al", "quadrupole_coupling_size_MHz": 6.1, "highest_NQR_line_MHz": 1.83}, "Ge1": {"Vzz_1e21_V_per_m2": -2.45, "asymmetry": 0.0, "isotope": "73Ge", "quadrupole_coupling_size_MHz": 11.6, "highest_NQR_line_MHz": 1.94}, "Ge2": {"Vzz_1e21_V_per_m2": -0.44, "asymmetry": 0.67, "isotope": "73Ge", "quadrupole_coupling_size_MHz": 2.09, "highest_NQR_line_MHz": 0.335}}}, "structure": {"cell": {"a": 4.172, "c": 10.445}, "sites": [["Y", "2g", 0, 0.5, 0.2471], ["Pd", "1a", 0, 0, 0], ["Pd", "1b", 0.5, 0.5, 0], ["Pd", "2g", 0, 0.5, 0.6333], ["Al", "1c", 0.5, 0.5, 0.5], ["Ge", "1d", 0, 0, 0.5], ["Ge", "2g", 0, 0.5, 0.8657]], "relaxed_in": "r²SCAN", "starting_structure": "a calculated one from the Alexandria database"}, "ground_state": {"method": "r²SCAN", "program": "our DFT code", "energy_above_hull_meV_per_atom": 52, "magnetic_order": "none"}, "notes_on_the_results": {"notes": ["By Löwdin's projections, Al's p orbital along the axis of Vzz holds 0.90 electrons, and the two across it 0.69 each on average. These counts move charge from anions to cations, so they compare only between sites with like neighbours, and to about 0.03 electron. In our tests such counts followed large changes of a gradient, but not always those of about 10%.", "The gradient at Pd1, Pd2 and Pd3 is what is left of large parts that cancel. In our repeats of gradients over 0.3 × 10²¹ V/m² that passed our other checks, our DFT code's and VASP's sizes differed by over a quarter at 3 of 36 sites of Pd and 12 of 55 of Pt.", "At Y, Pd1, Pd2, Pd3, Ge1 and Ge2, a coarser mesh of k-points may change the gradient by up to a quarter, or by 0.04 × 10²¹ V/m² where it is small.", "Where the asymmetry is near 1, Vzz's sign and axis say little."]}, "run_times": {"this_property": ["Our DFT code, r²SCAN single point with electric field gradients (10 atoms, 2,250 k-points): 23 s on 16 vCPUs (AMD EPYC).", "Our DFT code, r²SCAN single point with electric field gradients (10 atoms, 968 k-points): 35 s on 4 vCPUs (AMD EPYC).", "Our DFT code, r²SCAN single point (10 atoms, 486 k-points): 31 s on 4 vCPUs (AMD EPYC).", "Together these used 11 vCPU-minutes."]}}